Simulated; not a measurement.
{"molecule": "AlMe2(NEt2)", "what": "The cross section and rate for the ionisation of (diethylamido)dimethylaluminium by electrons, with its polarisability, in the gas", "formula": "C6H16AlN", "ligands": {"Me": "methyl", "NEt2": "diethylamido"}, "about": "Each species is calculated as one molecule in vacuum, in its lowest form found. Molecules are chosen to fill series, and some have never been made.", "series": ["The ions of MMe2(NEt2), in the gas", "The ions of Al(NEt2)X2, in the gas", "The ions of AlMe2X, in the gas", "The ions of AlMeₙ(NEt2), in the gas", "The ions of AlMe₃₋ₙ(NEt2)ₙ, in the gas"], "method": {"structure": "The lowest form found of the neutral, a singlet, from starts that the learned potential OrbMol-v2 proposed. It was relaxed in ωB97X-D3(BJ), in PySCF.", "cross_section": "The binary-encounter-Bethe (BEB) model of Kim and Rudd (Phys. Rev. A 50, 3954), a formula with no fitted constant, on the binding and kinetic energies of Hartree–Fock orbitals from PySCF 2.15.1. Those are in def2-TZVP. The level with the largest share (99%) of the orbital that ωB97X-D3(BJ)'s ion lacks is moved to ωB97M-V's vertical ionisation energy, as is any that lies above that, and the others keep Hartree–Fock's energies, which are often too deep. The rates depend strongly on those levels, so they're rougher than the peak. It's the total over all the ions that a collision gives, but leaves out excitation followed by autoionisation. Orbitals of like energies are listed together. Atoms beyond Ne have that basis uncontracted, and SBKJC core potentials, after Huo and Kim (Chem. Phys. Lett. 319, 576). Ionisation from those cores is left out.", "on_G₀W₀'s_levels": "The same sum, on ωB97X-D3(BJ)'s orbitals in that basis, with their binding energies from PySCF's G₀W₀ (density-fitted, by analytic continuation), and with no level moved. Each estimates a band of the photoelectron spectrum, without spin–orbit coupling, though beyond about 20 eV a real band often breaks up into satellites. Levels that DFT puts deeper than 40 eV only keep DFT's energies, and are marked so. A level's make-up is Löwdin's, in the free atoms' orbitals.", "dipole_and_polarisability": "ωB97M-V without its VV10 term, in PySCF, with all electrons in x2c-TZVPPall and diffuse functions. The polarisability is the electronic part alone, from the dipole in small static fields."}, "checks_against_measurements": ["On 13 measured peak cross sections of main-group molecules (etchants, CO2 and halides of Si, Ga, Ge and Sn), BEB on Hartree–Fock's levels is off by a mean of 1.54 Å² (20.6%), and it misses the limits that were set beforehand (20% in values, 50% in their differences, and 85% of those with the right sign). Its mean signed error is -9.8%, and its largest is 3.71 Å². Its differences between related molecules are 38% off, and 10 of the 11 that are clearly not zero have the right sign. On those 13, BEB on G₀W₀'s levels is off by 22.7%, and misses the limits too. On 7 more (alcohols, oxides of nitrogen and C2H2), which are too few to judge, the two are off by 12.5% and 20.6%, or 16.1% and 19.5% with a rough value for SiMe4.", "The rates, and the cross sections away from the peak, aren't checked.", "On 240 measured photoelectron bands up to 20 eV, of 50 small closed-shell molecules with no metal (matched in order), G₀W₀ is off by a mean of 0.24 eV (1.6%) and at most 1.0 eV, which passes the limit of 3% that was set beforehand. On 58 measured first bands of closed shells, many with heavy atoms, G₀W₀ is off by a mean of 0.15 eV (1.3%) and at most 0.5 eV, which passes the limit of 3% that was set beforehand. Radicals' aren't checked.", "On 16 measured polarisabilities (of hydrides, halides, three metallocenes and OsO4), ωB97M-V is off by a mean of 0.31 Å³ (3.6%), which passes the limit of 6% that was set beforehand, as do its trends. It had no case like this one, so this counts as unchecked."], "vertical_ionisation_energy_eV": {"ωB97M-V": 7.97, "PBE0-D3(BJ)": 7.79, "r²SCAN-D4": 7.74, "B2GP-PLYP-D3(BJ)": 7.97, "CCSD(T)": 8.09}, "Hartree–Fock_orbitals_[binding_eV,kinetic_eV,electrons]": [[9.2, 41.2, 2, "moved to the ionisation energy"], [10.7, 27.6, 2], [11.6, 34.7, 2], [12.8, 32.5, 2], [12.9, 26.1, 2], [13.7, 29.4, 2], [13.7, 32.7, 2], [14.3, 25.7, 8], [14.6, 24.3, 2], [15.0, 33.1, 2], [15.5, 27.4, 4], [17.1, 28.1, 2], [17.8, 25.3, 2], [21.0, 36.4, 2], [23.1, 35.0, 2], [24.7, 31.9, 4], [25.9, 38.4, 2], [27.6, 36.2, 2], [32.0, 44.8, 2], [305.1, 435.9, 12], [422.1, 601.9, 2]], "BEB_cross_section_Å²": {"8 eV": 0.00559, "10 eV": 0.397, "12 eV": 0.969, "15 eV": 2.73, "20 eV": 7.75, "30 eV": 14.9, "50 eV": 20.8, "70 eV": 22.0, "100 eV": 21.3, "200 eV": 16.7, "500 eV": 9.68, "1000 eV": 5.84}, "its_peak": {"eV": 72, "Å²": 22.0}, "BEB_rate_coefficient_for_Maxwellian_electrons_m³_per_s": {"kT = 2 eV": {"value": 6.2e-16, "with_the_methods'_highest_and_lowest_ionisation_energies": [5.9e-16, 6.9e-16]}, "kT = 3 eV": {"value": 4.5e-15, "with_the_methods'_highest_and_lowest_ionisation_energies": [4.3e-15, 4.7e-15]}, "kT = 5 eV": {"value": 2.8e-14, "with_the_methods'_highest_and_lowest_ionisation_energies": [2.8e-14, 2.9e-14]}, "kT = 10 eV": {"value": 1.5e-13, "with_the_methods'_highest_and_lowest_ionisation_energies": [1.5e-13, 1.5e-13]}}, "on_G₀W₀'s_levels": {"G₀W₀_levels_[binding_eV,kinetic_eV,electrons,make-up]": [[8.3, 41.9, 2, "68% N 2p"], [10.1, 28.4, 2, "77% C 2p"], [10.8, 36.4, 2, "41% C 2p, 29% N 2p"], [12.1, 32.8, 2, "48% C 2p, 42% H 1s"], [12.2, 27.0, 2, "59% C 2p, 30% H 1s"], [12.9, 31.6, 4, "62% C 2p, 30% H 1s"], [13.5, 26.4, 6, "57% C 2p, 36% H 1s"], [13.8, 25.0, 4, "60% C 2p, 36% H 1s"], [13.9, 33.5, 2, "62% C 2p"], [14.5, 28.0, 4, "60% C 2p, 26% H 1s"], [15.8, 28.7, 2, "57% C 2p, 20% H 1s"], [16.5, 25.5, 2, "53% C 2p, 22% H 1s"], [18.8, 37.2, 2, "31% H 1s, 28% C 2p"], [20.6, 36.0, 2, "36% C 2s, 32% H 1s"], [21.8, 32.6, 4, "51% C 2s, 38% H 1s"], [22.7, 39.4, 2, "42% C 2s, 27% H 1s"], [24.1, 37.1, 2, "58% C 2s, 26% H 1s"], [27.2, 45.2, 2, "39% N 2s, 31% C 2s"], [279.2, 435.5, 12, "99% C 1s", "DFT's"], [391.1, 601.4, 2, "100% N 1s", "DFT's"]], "BEB_cross_section_Å²": {"10 eV": 0.299, "12 eV": 1.04, "15 eV": 3.56, "20 eV": 9.24, "30 eV": 17.2, "50 eV": 23.3, "70 eV": 24.3, "100 eV": 23.4, "200 eV": 18.2, "500 eV": 10.5, "1000 eV": 6.3}, "its_peak": {"eV": 70, "Å²": 24.3}, "BEB_rate_coefficient_for_Maxwellian_electrons_m³_per_s": {"kT = 2 eV": 6.7e-16, "kT = 3 eV": 5.2e-15, "kT = 5 eV": 3.3e-14, "kT = 10 eV": 1.7e-13}, "agreement": "Its first level, at 8.30 eV, is 4% above ωB97M-V's vertical ionisation energy. Its peak is 11% above that on Hartree–Fock's levels, and its rate at kT = 3 eV is 16% above theirs."}, "in_ωB97M-V": {"dipole_moment_D": 0.34, "mean_polarisability_Å³": 16.6}, "atoms_in_ωB97X-D3(BJ)_Å": "Al 0.000 0.000 0.000; C -1.057 -1.103 1.220; H -1.738 -1.781 0.677; H -1.669 -0.496 1.907; H -0.408 -1.744 1.843; C 0.207 1.938 0.158; H -0.191 2.323 1.111; H 1.264 2.246 0.089; H -0.327 2.464 -0.653; C 3.154 -0.219 -2.056; C 1.651 -0.097 -2.315; N 0.830 -0.815 -1.347; C 0.740 -2.254 -1.570; C -0.241 -2.644 -2.678; H 3.410 0.202 -1.070; H 3.483 -1.271 -2.067; H 3.734 0.321 -2.823; H 1.372 0.970 -2.290; H 1.426 -0.440 -3.342; H 0.426 -2.737 -0.630; H 1.739 -2.670 -1.800; H 0.030 -2.181 -3.640; H -0.259 -3.736 -2.825; H -1.260 -2.313 -2.421", "run_times": ["ωB97X-D3(BJ) relaxations of a neutral species, with its vibrations, and its single points in four functionals and with spin–orbit coupling, and its ions at that structure, its Hartree–Fock orbitals and its dipole in small fields, in PySCF (24 atoms): 864 s on 8 vCPUs (Intel Xeon).", "ωB97X-D3(BJ) single points of a neutral and its cation, with the neutral's Hartree–Fock orbitals and G0W0 levels, in PySCF (24 atoms): 157 s on 8 vCPUs (AMD EPYC)."]}